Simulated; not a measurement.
{"formula": "CoRh4Pt5", "space_group": "Pmmm", "property": "altermagnetism and spin splitting", "method": {"name": "r²SCAN", "program": "dft", "known_error": "Its classing of a given order agreed with a second analysis for all 137 antiferromagnets in our tests, so it is as sure as the calculated order and structure."}, "notes": ["The values leave out spin–orbit coupling.", "The remaining notes are on the crystal's structure and ground state.", "r²SCAN puts the magnetic metals Cr, Fe and Co too low in energy beside many of their compounds, so one that has been made can seem unstable, most of all where that element is among its competing phases.", "The magnetic orders were compared without spin–orbit coupling, which is strong on Rh, and can change which is lowest.", "r²SCAN can give a metal moments that are too large, or that the real one lacks, and can choose the wrong order."], "structure": {"cell": {"a": 2.723, "b": 3.869, "c": 13.623}, "sites": [["Co", "1a", 0, 0, 0], ["Rh", "2q", 0, 0, 0.1973], ["Rh", "2q", 0, 0, 0.3994], ["Pt", "1h", 0.5, 0.5, 0.5], ["Pt", "2t", 0.5, 0.5, 0.0964], ["Pt", "2t", 0.5, 0.5, 0.2972]], "relaxed_in": "r²SCAN", "starting_structure": "a calculated one from the Alexandria database"}, "values": {"is_altermagnet": false, "largest_spin_moment_within_a_sphere_μB": 2.28}, "ground_state": {"method": "r²SCAN", "program": "dft", "energy_above_hull_meV_per_atom": 27, "magnetic_order": "antiferromagnetic"}, "notes_on_the_results": {"notes": ["In the calculated order, spins are parallel out to 13.36 Å, and opposed in half of the Co–Co pairs at 13.62 Å and in all at 13.89 Å. The real crystal's pattern can be another.", "It isn't an altermagnet, since a translation takes one spin's atoms to the other's, which makes the two spins' bands the same at every k-point. None of the orders that were searched is one."]}}